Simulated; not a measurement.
{"formula": "TiPdZn6", "space_group": "P4/mmm", "property": "optical response and colour of a metal", "method": {"name": "r²SCAN", "program": "dft", "known_error": "In our tests on 21 metals, its reflectance near 633 nm missed the measured one by 4 percentage points in the median, but by 19 to 28 in copper, TiN and AuAl₂, and in an earlier test by 38 in VN."}, "notes": ["The spectrum is that of independent particles, without local fields or spin–orbit coupling. The free electrons' damping isn't calculated, but taken as 0.1 eV. The transitions between bands are smeared by 0.1 eV, and their lifetimes, which would smooth peaks and dips, are left out.", "A reflectance is a flat surface's at normal incidence, and the colour is that of its mirror reflection in daylight. They and ε are means over polarisations. The film is free-standing and has that mean ε, and the sunlight is AM1.5G. The sphere is far smaller than the wavelength, and a value for a range is a mean over photon energy. The dip is the lowest clear local minimum from 390 to 750 nm, and its place is only rough.", "The lowest plasmon is taken as the first energy at which ε₁ rises through zero with an ε₂ under 2, or under 5 if that zero is sharp. The strongest peak of energy loss can lie far higher. Over 8 eV ε₁ often grazes zero, so the plasmon can be many eV wide, and another zero could have counted. Its energy hasn't been tested against measurement."], "structure": {"cell": {"a": 3.958, "c": 7.242}, "sites": [["Ti", "1a", 0, 0, 0], ["Pd", "1b", 0, 0, 0.5], ["Zn", "1c", 0.5, 0.5, 0], ["Zn", "1d", 0.5, 0.5, 0.5], ["Zn", "4i", 0, 0.5, 0.2538]], "relaxed_in": "r²SCAN", "starting_structure": "a calculated one from the Alexandria database"}, "values": {"unscreened_plasma_energy_of_free_electrons_eV": 4.79, "least_unscreened_plasma_energy_over_polarisations_eV": 3.26, "polarisation_of_plasmon_and_onset": "across c", "lowest_plasmon_eV": 14.09, "interband_onset_eV": null, "reflectance_percent": {"450 nm": 56, "550 nm": 59, "633 nm": 54, "650 nm": 55}, "permittivity_at_633_nm": {"ε1": 2.8, "ε2": 23}, "dip_in_reflectance": {"wavelength_nm": 630, "reflectance_percent": 54}, "interband_ε2": {"0.5 eV": 39, "0.75 eV": 33, "1 eV": 35, "1.25 eV": 31, "1.5 eV": 24, "2 eV": 24, "3 eV": 14, "5 eV": 10}, "colour_CIELAB": {"L*": 80, "a*": -1, "b*": 2, "C*": 2}, "sunlight_absorbed_by_an_opaque_piece_percent": 40, "daylight_through_a_10_nm_film_percent": 19, "width_of_hyperbolic_range_eV": 0.0, "absorption_of_a_small_sphere_in_water_um2_per_um3": {"400 to 700 nm": 14, "700 to 1350 nm": 5.0}, "mean_interband_ε2_from_800_to_2500_nm": 32}, "ground_state": {"method": "r²SCAN", "program": "dft", "energy_above_hull_meV_per_atom": 9, "magnetic_order": "none"}, "notes_on_the_results": {"notes": ["The free electrons' plasma energy is 4.79 eV (5.4 across c and 3.3 along c). The plasmon is given for light polarised across c, where the crystal conducts best. That polarisation's ε₁ first rises through zero at 1.94 eV, but with an ε₂ of 20 that is too damped to count as a plasmon. The lowest zero that is sharp, or has little loss, is the plasmon at 14.09 eV.", "For light polarised across c, the ε₂ of the transitions between bands is already over 1 at 0.3 eV, the lowest energy that is looked at, so no onset is given. A clear window, in which it stays under 1 just above the plasmon, is looked for only where the plasmon lies under 5 eV.", "The absorption of a small sphere of it in water has no strong, clear peak between 0.5 and 5 eV, but rises to 52 μm² per μm³ by 5 eV. The sphere's plasmon needs ε₁ near −3.5 and a small ε₂.", "From 0.43 eV to 1.93 eV, ε₁ is negative for one polarisation and positive for another, and that is the widest of several such stretches. But to count as hyperbolic it has to be larger in size than ε₂ in both, and no such range is 0.05 eV wide. Within that stretch it comes nearest at 0.86 eV, where ε is −16 + 33i across c and 18 + 38i along c."]}, "run_times": {"this_property": ["r²SCAN single point with independent-particle optics (8 atoms, 512 k-points, 46 empty bands, k·p interpolation between the k-points): 6.1 min on 4 vCPUs (AMD EPYC)."]}}